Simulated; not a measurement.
{"formula": "K3Ba2RuO6", "space_group": "C2/m", "property": "effective masses", "method": {"name": "r²SCAN without spin–orbit coupling or phonons, as the bare bands' conductivity masses, averaged over each edge's carriers at 300 K", "program": "The DFT code and BoltzTraP2 26.3.1"}, "notes": ["A carrier's mass is the harmonic mean over directions.", "The distance to the next band is the least at one k-point, among the states within 0.1 eV of the edge.", "The moments are held in their order, which a real crystal may have lost at 300 K. Another order, even of nearly the same energy, can halve or double a heavy mass.", "Values are capped at 50 mₑ. A heavier mass is only rough, and the interpolation's noise can make it far too light.", "The remaining notes are on the crystal's structure and ground state.", "r²SCAN can choose the wrong magnetic order, or give one to a crystal that really has none."], "caution": "Some of these results are doubtful; see the notes after them.", "values": {"electron_mass_mₑ": 11, "electron_masses_by_direction_mₑ": {"along a": 4.0, "along b": "over 50", "normal to the ab plane": "over 50"}, "electron_density_of_states_mass_mₑ": 14, "effective_density_of_conduction_states_at_300_K_per_cm3": 1.4e+21, "distance_to_the_next_conduction_band_of_its_spin_eV": 0.0, "hole_mass_mₑ": 7.1, "hole_masses_by_direction_mₑ": {"along a": 2.6, "along b": 38, "normal to the ab plane": "over 50"}, "hole_density_of_states_mass_mₑ": 10, "effective_density_of_valence_states_at_300_K_per_cm3": 8e+20, "distance_to_the_next_valence_band_of_its_spin_eV": 0.01}, "structure": {"cell": {"a": 6.32, "b": 11.029, "c": 6.427, "beta": 109.2}, "sites": [["K", "2a", 0, 0, 0], ["K", "4g", 0, 0.3467, 0], ["Ba", "4h", 0, 0.1679, 0.5], ["Ru", "2d", 0, 0.5, 0.5], ["O", "4i", 0.2989, 0, 0.686], ["O", "8j", 0.1933, 0.3705, 0.6925]], "relaxed_in": "r²SCAN", "starting_structure": "a calculated one from the Alexandria database"}, "ground_state": {"method": "r²SCAN", "program": "dft", "energy_above_hull_meV_per_atom": 36, "magnetic_order": "antiferromagnetic"}, "notes_on_the_results": {"notes": ["Electrons: 3.97 mₑ along a, 140 along b and 180 normal to the ab plane, with a harmonic mean of 11.3. Their density-of-states mass, with all bands and valleys, is 14.4 mₑ. At the edge's own wavevector, the next band of its spin lies 0.10 eV higher. Among the states within 0.1 eV of the edge, that vertical distance falls to zero.", "Holes: 2.61 mₑ along a, 37.8 along b and 95 normal to the ab plane, with a harmonic mean of 7.13. Their density-of-states mass, with all bands and valleys, is 10.1 mₑ. At the edge's own wavevector, the next band of its spin lies 0.14 eV lower. Among the states within 0.1 eV of the edge, that vertical distance falls to about 0.01 eV.", "The gap of these bands, 1.66 eV, is well under HSE06's, 2.95, so their edges may be other states than the real ones, or have other shapes.", "The magnetic cell is twice as large as the crystal's primitive cell. That folds the bands, so the next band can be the same one, brought from another wavevector.", "The remaining notes are on the crystal's structure and ground state.", "Without a U, the gap in r²SCAN of a compound with moments on an open d shell can be several times too narrow.", "The ground state leaves out spin–orbit coupling, which is strong on Ru, and can change or remove the moments, and with them the order and any gap."], "on_the_method": {"known_error": "We have no test on magnets or on bands as narrow as its electrons' and holes', whose masses depend strongly on the functional, and whose real carriers often hop as small polarons."}}, "run_times": {"this_property": ["r²SCAN single point with band energies, 6 runs (24 atoms, 96 k-points, spin-polarised): from 26 s (bands at 1 k-point) to 2.7 min (bands at 320 k-points) on 16 vCPUs (Intel Xeon), summing to 8.1 min.", "BoltzTraP2, band interpolation and Boltzmann transport (24 atoms, 12 bands, 521 irreducible k-points): 7 s on 4 vCPUs (AMD EPYC).", "Together these used 2.2 vCPU-hours."]}}